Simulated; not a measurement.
{"formula": "CaSi", "space_group": "Cmcm", "property": "thermal expansion", "method": {"name": "the quasi-harmonic approximation to first order (Grüneisen's relation), by finite displacements in r²SCAN", "program": "The DFT code for the forces and stresses, with our own scripts for the phonons and their sums", "known_error": "In our test of r²SCAN on 24 metals, mostly elements, the mean coefficient near 300 K was typically 10% from the measured one, and nine in ten were within 27%, while along an axis r²SCAN and PBEsol differed by up to 7 × 10⁻⁶/K in seven metals, and by 17 in a layered one."}, "notes": ["The phonons are frozen waves at 6 special wavevectors, in supercells of up to 16 atoms, with the crystal pulled and pushed by up to 0.8%.", "The modes and the stiffness are kept as at 0 K, so above 300 K a real crystal's coefficient usually rises further than these do.", "The full quasi-harmonic approximation, which lets the crystal soften as it swells, is no surer than the first order. Here the full approximation takes each frequency as a straight line in the strain. In our test on seven cubic crystals, a fifth to a third of its rise over the first-order value came from that simplification.", "In our test, a finer set of wavevectors typically moved the Grüneisen parameter of a group of modes by under 0.1, but by up to 0.4, and its mean frequency by up to 6%.", "The listed modes are at the volume of 0 K, and their Grüneisen parameters are for pressure from all sides. A single mode's is less sure than a group's, above all at a low frequency.", "In a metal the axes are much less sure than their mean.", "Left out are defects, melting and other changes of phase, and any anharmonicity beyond the modes' shift with strain.", "A mean coefficient is over the directions, and at one temperature unless a range is named. The bulk moduli are Reuss's bound. Those at 0 and 300 K are the static lattice's at those temperatures' volumes, so they have only the softening that comes from swelling. The modes are grouped by frequency, and their Grüneisen parameters are weighted by heat capacity. Those, the thermal pressures and any compliances are at the volume of 0 K with zero-point motion, and the mean coefficient is the thermal pressure over three times the modulus there.", "Wavevectors q are in the reciprocal axes of the conventional cell. After ≡ comes the shortest equivalent one."], "caution": "Some of these results are doubtful; see the notes after them.", "structure": {"cell": {"a": 4.546, "b": 10.69, "c": 3.902}, "sites": [["Ca", "4c", 0, 0.1383, 0.25], ["Si", "4c", 0, 0.4313, 0.25]], "relaxed_in": "r²SCAN", "starting_structure": "a measured one from the Crystallography Open Database"}, "values": {"mean_linear_expansion_at_300_K_1e-6_per_K": 12.9, "expansion_by_axis_at_300_K_1e-6_per_K": {"a": 14.0, "b": 15.4, "c": 9.3}, "thermal_pressure_by_axis_at_300_K_MPa_per_K": {"a": 2.2, "b": 2.2, "c": 2.0}, "compliances_at_0_K_per_TPa": {"S11": 10.8, "S22": 11.1, "S33": 8.74, "S12": -2.49, "S13": -1.91, "S23": -1.86}, "mean_linear_expansion_by_temperature_1e-6_per_K": {"100 K": 7.3, "200 K": 11.6, "300 K": 12.9, "400 K": 13.4, "500 K": 13.7, "700 K": 13.9, "1000 K": 14.1, "1300 K": null}, "mean_linear_expansion_from_300_to_1000_K_1e-6_per_K": 13.8, "fully_quasi_harmonic_expansion_at_300_K_1e-6_per_K": 13.7, "mean_gruneisen_parameter_at_300_K": 1.33, "mean_frequency_by_third_of_the_modes_cm-1": {"lowest": 142, "middle": 191, "highest": 291}, "gruneisen_parameter_by_third_of_the_modes": {"lowest": 1.3, "middle": 1.3, "highest": 1.4}, "part_of_mean_expansion_by_third_of_the_modes_1e-6_per_K": {"lowest": 4.5, "middle": 4.3, "highest": 4.1}, "thermal_pressure_at_300_K_MPa_per_K": 2.1, "zero_point_swelling_percent_of_volume": 0.64, "volume_at_300_K_Å3_per_atom": 24.03, "density_at_300_K_g_per_cm3": 2.35, "static_bulk_modulus_GPa": 56, "bulk_modulus_at_0_K_GPa": 55, "bulk_modulus_at_300_K_GPa": 54, "heat_capacity_at_constant_pressure_at_300_K_J_per_K_mol_atoms": 23.4, "specific_heat_at_300_K_J_per_g_K": 0.687, "electrons_part_of_heat_capacity_J_per_K_mol_atoms": 0.3, "calculated_wavevectors": [{"at": "q = (1, 0, 0) ≡ (0, 1, 0)", "percent_of_zone": 12.5, "modes_as_cm-1_and_gruneisen_parameter": [[87, -0.1], [90, 0.2], [129, 1.8], [153, 2.8], [153, 1.1], [184, 1.41], [193, 1.07], [208, 1.72], [214, 1.62], [253, 1.7], [343, 1.07], [377, 1.26]]}, {"at": "q = (1/2, 1/2, 0)", "percent_of_zone": 12.5, "modes_as_cm-1_and_gruneisen_parameter": [[120, 0.9], [145, 2.0], [153, 1.5], [158, 1.2], [162, 1.5], [173, 1.09], [189, 1.69], [214, 1.83], [226, 1.05], [241, 1.53], [349, 1.05], [372, 1.25]]}, {"at": "q = (0, 1, 1/4)", "percent_of_zone": 25.0, "modes_as_cm-1_and_gruneisen_parameter": [[122, 1.0], [127, 2.2], [141, 1.1], [155, 1.7], [171, 0.91], [199, 1.16], [201, 1.64], [205, 1.67], [216, 1.24], [238, 1.67], [329, 1.34], [365, 1.3]]}, {"at": "q = (1/2, 1/2, 1/4)", "percent_of_zone": 25.0, "modes_as_cm-1_and_gruneisen_parameter": [[137, 0.8], [148, 1.8], [152, 1.3], [156, 1.1], [166, 1.1], [185, 0.83], [203, 1.9], [223, 1.35], [230, 1.36], [241, 1.54], [329, 1.31], [357, 1.35]]}, {"at": "q = (1, 0, 1/2) ≡ (0, 1, 1/2)", "percent_of_zone": 12.5, "modes_as_cm-1_and_gruneisen_parameter": [[150, 1.7], [150, 1.7], [168, 0.7], [168, 0.7], [168, 1.5], [168, 1.5], [205, 1.55], [205, 1.55], [236, 1.4], [236, 1.4], [340, 1.33], [340, 1.33]]}, {"at": "q = (1/2, 1/2, 1/2)", "percent_of_zone": 12.5, "modes_as_cm-1_and_gruneisen_parameter": [[146, 1.0], [146, 1.0], [163, 1.2], [163, 1.2], [184, 0.66], [184, 0.66], [209, 1.51], [209, 1.51], [237, 1.62], [237, 1.62], [337, 1.47], [337, 1.47]]}]}, "measured": ["Measured: density 2.32 g/cm³ (orthorhombic).", "Measured: density 2.386 g/cm³ (X-ray).", "Measured: density 2.39 g/cm³ (orthorhombic, 298 K).", "Measured: heat capacity 46.42 J/(mol K) (orthorhombic, 298.15 K).", "Measured: volume 24.22 Å³/atom (diffraction)."], "ground_state": {"method": "r²SCAN", "program": "dft", "energy_above_hull_meV_per_atom": 0, "magnetic_order": "none"}, "notes_on_the_results": {"notes": ["The wavevectors were chosen by the learned potentials PET-OMAD and PET-MAD, which give 12.4 and 14.0 × 10⁻⁶/K for the mean coefficient at 300 K, on structures that the potentials relaxed and DFT didn't. In our tests such a set typically missed a denser one's mean coefficient by 1%, and one time in ten by 4%, and an axis by three times as much.", "By 1300 K its length along an axis has changed by over 1.7%, beyond which this first-order theory isn't trusted. At face value, and if the crystal stays solid, its mean coefficient is 14.1 × 10⁻⁶/K at 1300 K, which isn't counted as a result.", "Modes with a negative Grüneisen parameter cancel under 1% of what the rest adds to the mean coefficient.", "In DFT the crystal has no imaginary mode at the wavevectors that were calculated for these numbers, near the volume that zero-point motion gives it. The electrons are smeared by 0.25 eV, which can hide an instability that comes from states near the Fermi level. The crystal is stable throughout the zone in the learned potentials PET-OMAD, PET-MAD and PET-OMat, on structures that the potentials relaxed and DFT didn't.", "A separate calculation of its harmonic spectrum, by frozen waves, found no imaginary mode at its own wavevectors."]}, "run_times": {"this_property": ["The learned potential PET-OMAD, relaxation, and quasi-harmonic phonons in supercells (4-atom unit cell): 2.1 min on 4 vCPUs (AMD EPYC).", "The learned potential PET-MAD, relaxation, and quasi-harmonic phonons in supercells (4-atom unit cell): 3.1 min on 4 vCPUs (AMD EPYC).", "The learned potential PET-OMat, relaxation, and quasi-harmonic phonons in supercells (4-atom unit cell): 2.1 min on 4 vCPUs (AMD EPYC).", "r²SCAN single point, 92 runs: from 14 s (4 atoms, 1,408 k-points) to 25 s (8 atoms, 180 k-points) on 4 vCPUs (AMD EPYC), summing to 30 min.", "r²SCAN single point, 30 runs (16 atoms): from 12 s (84 k-points) to 22 s (96 k-points) on 16 vCPUs (AMD EPYC), summing to 7.8 min.", "Together these used 4.6 vCPU-hours."]}}